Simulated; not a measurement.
{"formula": "PdIn6", "space_group": "P4/mmm", "property": "relaxed structure and formation energy", "method": {"name": "r²SCAN", "program": "dft", "known_error": "On alloys and other crystals with few anions or none in our tests, it missed measured formation enthalpies by 0.05 eV per atom and volumes by 1.5% on average. Its competing phases and elements may have used any of our builds. Put on one zero, their energies agreed within 0.13 meV per atom in nine of ten, but about one magnetic run in fifty ended in another state."}, "notes": ["A learned potential took the relaxation's first steps, and DFT finished it. No distortion of lower symmetry was looked for, except any that an order of spins or orbitals brings, so the crystal may be unstable against one.", "The hull is built from a list of measured and predicted phases of these elements, in the same method. Most of those were relaxed by a learned potential and then loosely by DFT, which in a few left the potential's cell as it was.", "In our tests the cohesive energies of 22 transition metals missed by 0.4 eV per atom on average, and a compound carries its elements' errors in proportion.", "The states at the Fermi level are averaged over about 0.1 eV.", "A label such as In1 counts that element's sites, in the structure's order.", "The formation energy is relative to fcc Pd (ferromagnetic in r²SCAN, unlike the real metal; the moments lower that metal by about 10 meV per Pd atom) and tetragonal In.", "Our list of phases has no other structure of this formula, so none was compared."], "caution": "Some of these results are doubtful; see the notes after them.", "values": {"formation_energy_eV_per_atom": -0.155, "energy_above_hull_meV_per_atom": 73, "cohesive_energy_eV_per_atom": 2.8, "band_gap_eV": 0.0, "states_at_fermi_level_per_eV_per_atom": 0.44, "unenhanced_sommerfeld_coefficient_mJ_per_K2_per_mol_of_atoms": 1.04, "density_g_per_cm3": 7.69, "volume_Å3_per_atom": 24.54, "magnetic_order": "none", "dimensions_of_bonding": 3, "is_polar": false, "nearest_neighbours_Å": {"Pd–In": 2.79, "In–In": 3.18}, "neighbours": {"Pd": "8 In at 2.79 Å [cube]", "In1": "12 In (4 at 3.18 and 8 at 3.43 Å) [cuboctahedron]", "In2": "12 In (4 at 3.18 and 8 at 3.43 Å) [cuboctahedron]", "In3": "2 Pd at 2.79 Å (108° apart) and 9 In (4 at 3.18, 1 at 3.30 and 4 at 3.43 Å)"}, "lowest_mixture_of_other_formulas": [{"formula": "In", "space_group": "Cmce", "share_of_atoms": 0.524, "formation_energy_eV_per_atom": -0.019, "lies_below_the_elements_reference": true, "structure_is_by_analogy": true}, {"formula": "Pd3In7", "space_group": "Im-3m", "share_of_atoms": 0.476, "formation_energy_eV_per_atom": -0.458, "structure_is_from": "the Materials Project"}], "energy_above_that_mixture_meV_per_atom": 73}, "structure": {"cell": {"a": 4.501, "c": 8.479}, "sites": [["Pd", "1a", 0, 0, 0], ["In", "1b", 0, 0, 0.5], ["In", "1d", 0.5, 0.5, 0.5], ["In", "4i", 0, 0.5, 0.1943]], "relaxed_in": "r²SCAN", "before_relaxation": {"source": "a calculated one from the Alexandria database", "space_group": "P4/mmm", "cell": {"a": 4.665, "c": 8.163}, "sites": [["Pd", "1a", 0, 0, 0], ["In", "1b", 0, 0, 0.5], ["In", "1d", 0.5, 0.5, 0.5], ["In", "4i", 0, 0.5, 0.1971]]}}, "notes_on_the_results": {"notes": ["In a separate calculation of its elastic constants at 0 K, a strain lowered the structure's energy, so it came out mechanically unstable. These values are for it undistorted.", "No moments survive from a start with parallel spins."]}, "run_times": {"relaxation_and_ground_state": ["The learned potential PET-MAD, first guess at the structure, which DFT may not use (7 atoms): 8 s on 4 vCPUs (AMD EPYC).", "r²SCAN single point, 3 runs (7 atoms): from 7 s (192 k-points, light settings) to 11 s (192 k-points, spin-polarised, light settings) on 4 vCPUs (AMD EPYC), summing to 26 s.", "r²SCAN relaxation (7 atoms, 216 k-points, 8 steps): 22 s on 4 vCPUs (AMD EPYC).", "r²SCAN relaxation (7 atoms, 512 k-points, 4 steps): 11 s on 16 vCPUs (AMD EPYC).", "r²SCAN single point with band energies (7 atoms, 294 k-points, bands at 144 k-points): 20 s on 4 vCPUs (AMD EPYC).", "Together these used 8.0 vCPU-minutes."]}}